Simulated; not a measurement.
{"formula": "Y2NCl3", "space_group": "Pbcn", "property": "band gap under pressure", "method": {"name": "r²SCAN, from cells of slightly less and more volume with the shape and atoms relaxed, at 0 K", "program": "dft", "known_error": "In our tests of r²SCAN on nine mostly stiff crystals without moments, the gap's dE/d ln V was on average 1.0 eV from the measured one and its dE/dP 7 meV per GPa, though a soft crystal's error per GPa can be many times that."}, "notes": ["The remaining notes are on the crystal's structure and ground state.", "The gap of a halide in r²SCAN is typically 25 to 35% too narrow, by our tests."], "caution": "Some of these results are doubtful; see the notes after them.", "structure": {"cell": {"a": 12.832, "b": 6.686, "c": 6.115}, "sites": [["Y", "8d", 0.0915, 0.1706, 0.0086], ["N", "4c", 0, 0.9869, 0.25], ["Cl", "4c", 0, 0.4922, 0.25], ["Cl", "8d", 0.2236, 0.1345, 0.3865]], "relaxed_in": "r²SCAN", "starting_structure": "a calculated one from the Materials Cloud three-dimensional crystals database, as copied in the data set Massive Atomic Diversity"}, "values": {"gap_slope_with_pressure_meV_per_GPa": -1.1, "gap_slope_with_log_volume_eV": 0.07, "least_direct_gap_slope_with_log_volume_eV": -0.04, "hydrostatic_bulk_modulus_GPa": 64.0}, "ground_state": {"method": "r²SCAN", "program": "dft", "energy_above_hull_meV_per_atom": 0, "band_gap_eV": 4.09, "magnetic_order": "none"}, "notes_on_the_results": {"notes": ["With 2% less and more volume (steps of 0.02 in ln V), and the shape and atoms relaxed, the pressure changes by +1.36 and −1.19 GPa, which is a bulk modulus of 64.0 GPa. Each 1% of volume changes a by 0.31%, b by 0.41% and c by 0.28%.", "The r²SCAN gap changes by −1 meV when squeezed and by +2 meV when stretched, so dE/d ln V is 0.07 eV and dE/dP is −1.1 meV per GPa.", "The least direct gap changes by +2 meV when squeezed and by 0 meV when stretched, so its dE/d ln V is −0.04 eV and its dE/dP is 0.6 meV per GPa. The two sides differ, so that slope is rough.", "A slope of under 1 eV in the volume is within the method's error, so even its sign is unsure."]}, "run_times": {"this_property": ["r²SCAN relaxation in a fixed cell, 8 runs (24 atoms, 72 k-points): from 12 s (3 steps) to 28 s (4 steps) on 16 vCPUs (AMD EPYC), summing to 3.0 min.", "r²SCAN single point with band energies, 3 runs (24 atoms, 18 k-points): from 9 s (bands at 29 k-points) to 12 s (bands at 30 k-points) on 16 vCPUs (AMD EPYC), summing to 33 s.", "Together these used 57 vCPU-minutes."]}}